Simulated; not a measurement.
{"formula": "Sc4IrZn3", "space_group": "P4/mmm", "property": "Mössbauer parameters", "of": {"nucleus": "193Ir"}, "method": {"name": "r²SCAN", "program": "our DFT code", "known_error": "In our tests its isomer shifts missed 7 measured ones by 0.12 mm/s on average, of a range of 2.5, but none was in an alloy."}, "notes": ["The parameters are for atoms at rest. They are calculated with harder PAW data than usual. Velocities are for the γ ray of 73 keV. The splitting has the sign of eQVzz, for the ground level's tabulated quadrupole moment Q of +751 mb (Stone, IAEA, INDC(NDS)-0833, 2021).", "The hyperfine field rests on the calculated magnetic order, leaves out its orbital and dipolar parts, which can be as large, and isn't given as a value. It has hardly been tested at this nucleus, and may be several times off.", "The isomer shift is against Ir metal, from the density at the nucleus by a straight line that is fitted to the measured shifts of 7 sites. So few sites make the known error itself unsure, and five of them are complex ions, which we calculated in salts of our own choice. We have compared this nucleus's splitting with measurement in only one oxide, where they agreed.", "Spin–orbit coupling is left out, which can move the gradients at and beside Ir. In our tests it moved some heavy elements' by next to nothing, and Bi's in Bi₂Se₃ by over half.", "The gradients are those of the magnetic state, whose order, uneven filling of the orbitals or slight distortion can give a site a gradient or an asymmetry that the structure's symmetry forbids.", "In our repeats, our DFT code's and VASP's largest splittings of this nucleus differed by over a quarter in 8 of 34 crystals."], "caution": "The crystal's structure or ground state is in some doubt; see the notes after the results.", "structure": {"cell": {"a": 3.276, "c": 13.363}, "sites": [["Sc", "2g", 0, 0, 0.1179], ["Sc", "2g", 0, 0, 0.3727], ["Ir", "1c", 0.5, 0.5, 0], ["Zn", "1d", 0.5, 0.5, 0.5], ["Zn", "2h", 0.5, 0.5, 0.2471]], "relaxed_in": "r²SCAN", "starting_structure": "a guess, made by putting other elements into a known structure and scaling its cell"}, "values": {"sites": {"Ir": {"isomer_shift_mm_per_s": 1.46, "contact_hyperfine_field_T": null}}}, "ground_state": {"method": "r²SCAN", "program": "our DFT code", "energy_above_hull_meV_per_atom": 18, "magnetic_order": "ferromagnetic", "kind_of_order_is_decided_in_this_method": false}, "notes_on_the_results": {"notes": ["At Ir, a coarser mesh of k-points changes the quadrupole splitting by 0.09 mm/s.", "At Ir the calculation gives a contact hyperfine field of +41.2 T, counted as positive along the crystal's net spin moment.", "By Löwdin's projections, Ir's d orbitals hold 8.14 electrons, and dxy + dx²−y² − (dxz + dyz)/2 − dz² is −0.04, with z along the axis of Vzz. These counts move charge from anions to cations, so they compare only between sites with like neighbours, and to about 0.03 electron. A positive imbalance makes Vzz more positive, but uneven p orbitals, which aren't counted, often outweigh it.", "The remaining notes are on the crystal's structure and ground state.", "Another structure of this formula, one from Alexandria in space group P4/mmm too but with its atoms arranged differently, lies 16 meV per atom below the crystal.", "The magnetic order is undecided, since the lowest states are too close to rank with confidence. DFT often gives a metal weak moments that the real one lacks, so this one's may not be real."]}, "run_times": {"this_property": ["Our DFT code, r²SCAN single point with electric field gradients, 2 runs (8 atoms, spin-polarised, 800 eV cutoff): 1.7 min (1,350 k-points) and 4.2 min (2,704 k-points) on 16 vCPUs (Intel Xeon).", "Our DFT code, r²SCAN single point (8 atoms, 676 k-points, spin-polarised): 2.6 min on 4 vCPUs (Intel Xeon).", "Together these used 1.7 vCPU-hours."]}}